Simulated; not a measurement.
{"formula": "SrBi2O4", "space_group": "R-3m", "property": "surface energy and band edges", "of": {"face": "(0 0 0 1)", "termination": "BiO, with O at 1.98 Å beneath it as cut"}, "method": {"name": "r²SCAN+rVV10 on a slab, with HSE06 for the band edges that are marked so", "program": "dft", "known_error": "In our tests on ten faces, ionisation energies were on average 0.4 eV off in HSE06 and 0.8 in r²SCAN, and up to 1.1 and 1.7 too low (MgO), and seven faces' affinities 0.3 and 0.4 eV off on average, and up to 0.9 and 1.2; the surface energy is untested."}, "notes": ["Layers, chains or molecules can stay where the learned potential left them, with forces under the limit, so the outer atoms' moves are unsure.", "The cut breaks no bond between nearest neighbours.", "The slab is bare and stoichiometric. A learned potential (PET-OMat) chose its cut and starting positions, from which r²SCAN+rVV10 relaxed it, with its middle held. A reconstruction may have been missed.", "The values leave out spin–orbit coupling.", "The remaining notes are on the crystal's structure and ground state.", "Without spin–orbit coupling, a wide gap in r²SCAN+rVV10 of an oxide of Bi is typically within about 10% of the measured edge of absorption."], "values": {"surface_energy_J_per_m2": 0.15, "cleavage_energy_meV_per_A2": 18.4, "ionisation_energy_eV": 4.68, "electron_affinity_eV": 2.11, "ionisation_energy_hse06_eV": 4.95, "electron_affinity_hse06_eV": 1.75, "gap_at_face_eV": 2.57, "tensile_surface_stress_averaged_over_directions_N_per_m": 0.2, "outer_atoms_move_out_from_slab_middle_A": {"Bi": 0.0, "O": -0.02}}, "structure": {"cell": {"a": 3.966, "c": 29.431}, "sites": [["Sr", "3a", 0, 0, 0], ["Bi", "6c", 0, 0, 0.2275], ["O", "6c", 0, 0, 0.1041], ["O", "6c", 0, 0, 0.2957]], "relaxed_in": "r²SCAN+rVV10", "starting_structure": "a calculated one from the Alexandria database", "slab": {"atoms": 21, "thickness_A": 29.4, "surface_cell": {"a": 3.97, "b": 3.97, "gamma": 120.0}}}, "ground_state": {"method": "r²SCAN+rVV10", "program": "dft", "energy_above_hull_meV_per_atom": 72, "magnetic_order": "none"}, "notes_on_the_results": {"notes": ["The remaining notes are on the crystal's structure and ground state.", "The crystal lies 72 meV per atom above another structure of this formula, one from the Materials Project in space group C2/m."]}, "run_times": {"this_property": ["The learned potential PET-OMat, first guess at the structure, which DFT may not use (7 atoms): 10 s on 4 vCPUs (Intel Xeon).", "The learned potential PET-OMat, screening and relaxations of candidate slabs (at most 128 atoms, 13 faces): 1.9 min on 16 vCPUs (AMD EPYC).", "r²SCAN+rVV10 relaxation in a fixed cell (14 atoms, 25 k-points, cell with vacuum, 5 steps): 95 s on 4 vCPUs (Intel Xeon).", "r²SCAN+rVV10 relaxation in a fixed cell (21 atoms, 25 k-points, cell with vacuum, 2 steps): 15 s on 16 vCPUs (AMD EPYC).", "r²SCAN+rVV10 single point, 4 runs: from 8 s (7 atoms, 108 k-points) to 44 s (21 atoms, 36 k-points, cell with vacuum) on 4 vCPUs, summing to 85 s.", "r²SCAN+rVV10 single point with band energies (21 atoms, 36 k-points, bands at 16 k-points, cell with vacuum): 17 s on 16 vCPUs (Intel Xeon).", "r²SCAN+rVV10 single point with band energies, 2 runs (7 atoms, bands at 1 k-point): 11 s (64 k-points) and 13 s (100 k-points) on 4 vCPUs.", "HSE06 single point with band energies (7 atoms, 100 k-points, bands at 2 k-points): 23 s on 16 vCPUs (AMD EPYC).", "HSE06 single point (14 atoms, 16 k-points, cell with vacuum): 19 s on 16 vCPUs (AMD EPYC).", "Together these used 65 vCPU-minutes."]}}